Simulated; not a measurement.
{"formula": "RbAsS3", "space_group": "P2_1", "property": "electric field gradients and quadrupole couplings", "method": {"name": "r²SCAN+rVV10", "program": "dft", "known_error": "In our tests on 74 crystals, 83 quadrupole couplings of various elements lay typically 10% from the measured ones, and within 25% four times in five, though small ones can be far off."}, "notes": ["The gradients are for atoms at rest. Vzz is the tensor's principal value of largest size. A coupling is the size of eQVzz/h, for the isotope's tabulated quadrupole moment Q (Stone, IAEA, INDC(NDS)-0833, 2021). A site's number counts its element's sites in the structure's order.", "The remaining notes are on the crystal's structure and ground state.", "The gap in r²SCAN+rVV10 is typically 20 to 30% too narrow, by our tests."], "caution": "Some of these results are doubtful; see the notes after them.", "values": {"sites": {"Rb": {"Vzz_1e21_V_per_m2": -1.22, "asymmetry": 0.54, "isotope": "87Rb", "quadrupole_coupling_size_MHz": 3.92, "highest_NQR_line_MHz": 2.06}, "As": {"Vzz_1e21_V_per_m2": -23.1, "asymmetry": 0.3, "Vzz_axis": "at 38° to its shortest bond (to S)", "isotope": "75As", "quadrupole_coupling_size_MHz": 174, "highest_NQR_line_MHz": 88.2}, "S1": {"Vzz_1e21_V_per_m2": -20.9, "asymmetry": 0.93, "isotope": "33S", "quadrupole_coupling_size_MHz": 35.1, "highest_NQR_line_MHz": 19.9}, "S2": {"Vzz_1e21_V_per_m2": -21.8, "asymmetry": 0.98, "isotope": "33S", "quadrupole_coupling_size_MHz": 36.6, "highest_NQR_line_MHz": 21.0}, "S3": {"Vzz_1e21_V_per_m2": 17.7, "asymmetry": 0.09, "isotope": "33S", "quadrupole_coupling_size_MHz": 29.7, "highest_NQR_line_MHz": 14.9}}}, "structure": {"cell": {"a": 4.65, "b": 7.458, "c": 8.001, "beta": 99.18}, "sites": [["Rb", "2a", 0.06, 0, 0.1898], ["As", "2a", 0.2794, 0.0367, 0.7567], ["S", "2a", 0.0965, 0.3916, 0.4225], ["S", "2a", 0.4055, 0.5874, 0.445], ["S", "2a", 0.4841, 0.8241, 0.9103]], "relaxed_in": "r²SCAN+rVV10", "starting_structure": "a guess, made by putting other elements into another crystal's structure, and relaxing or resizing it with learned potentials"}, "ground_state": {"method": "r²SCAN+rVV10", "program": "dft", "energy_above_hull_meV_per_atom": 0, "magnetic_order": "none"}, "notes_on_the_results": {"notes": ["By Löwdin's projections, As's p orbital along the axis of Vzz holds 1.17 electrons, and the two across it 0.85 each on average. These counts move charge from anions to cations, so they compare only between sites with like neighbours, and to about 0.03 electron. In our tests such counts followed large changes of a gradient, but not always those of about 10%.", "Where the asymmetry is near 1, Vzz's sign and axis say little.", "The remaining notes are on the crystal's structure and ground state.", "Learned potentials relaxed some other structures of this formula and put them higher, and DFT didn't calculate them, so one may still be lower."]}, "run_times": {"this_property": ["r²SCAN+rVV10 single point with electric field gradients (10 atoms, 144 k-points): 21 s on 16 vCPUs (Intel Xeon).", "r²SCAN+rVV10 single point (10 atoms, 144 k-points): 8 s on 16 vCPUs (AMD EPYC).", "Together these used 7.7 vCPU-minutes."]}}